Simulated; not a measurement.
{"material": "amorphous SiO₂/largely crystalline HfO₂ with an oxide layer of Yb", "family": "dipole layers between amorphous silica and largely crystalline hafnia", "design": {"dopant": "Yb", "codopant": null, "share": 50}, "added_cations_1e14_per_cm2": {"Yb": 7.26}, "method": "Learned potentials made this structure. NEP89 quenched the two films, and PET-MAD relaxed them, and then, with every mass set to 25 u, melted the middle of the stack at 5000 K, held it at 3200 K for 4.5 ps, cooled it to 1400 K in 9 ps and then to 100 K, and relaxed it. r²SCAN in VASP at 420 eV (PAW, Γ point, dipole correction) then relaxed it for up to 12 steps, towards 0.12 eV/Å. Atoms tagged 0 stayed where the potentials put them, and those tagged 2 moved as one body. A threshold shift is the vacuum step of a blank, which is the same stack with a layer of HfO₂, less this stack's. The learned potential is poor for open 4f shells, so it melted Lu in place of Yb, and only the DFT relaxation tells the two apart. There Yb is trivalent, with its 4f electrons held in the core, so their levels are left out of the gap. Our DFT code has no PAW file of Eu, Gd or Yb with 4f in the core, so VASP calculated these cells. The undoped ones are our DFT code's.", "check_against_measurements": "This method missed its check: for six elements, differences between mean shifts were 0.32 V off, where 0.25 was allowed and predicting no change gives 0.44. That supports a large change's direction, and not its size. The other quantities are unchecked. No measured shift was compared for Yb.", "limits": "There is no silicon channel, gate metal or fixed charge, and the layer was put at the interface by hand. The potentials have no explicit long-range electrostatics. PET-MAD's energies favour large dipoles more than r²SCAN's do, so it probably exaggerates differences between layers. The slab's free faces can set its gap. The melt's height is fixed by an assumed volume for each oxide, which the added thickness mostly repeats.", "note": "This is one small glass. Its step scatters from glass to glass by 0.6 to 1.2 V, depending on the layer, so only the mean of many is a prediction. A state's shares are of its weight inside VASP's PAW spheres, and another division would give other shares.", "zero_of_the_shifts": "The blank only adds HfO₂ to HfO₂, which should shift nothing, yet its vacuum step lies 0.26 ± 0.05 V from that of the stack with no layer, for an unknown cause. So the zero of these shifts is unsure by about that much, and those from the blank were mostly more negative than the measured ones.", "threshold_shift_of_all_cells_V": {"mean": -0.272, "standard_error": 0.088, "cells": 127, "mean_from_the_stack_with_no_layer": -0.004}, "r2SCAN": {"vacuum_step_hafnia_less_silica_eV": 0.155, "slab_gap_eV": 3.567, "highest_filled_state_shares": {"O": 0.89, "Si": 0.0, "Hf": 0.05, "Yb": 0.06}, "lowest_empty_state_shares": {"O": 0.55, "Si": 0.37, "Hf": 0.0, "Yb": 0.08}, "threshold_shift_V": -1.162, "largest_force_left_eV_per_angstrom": 0.235, "dopants": {"Yb": {"effective_coordination_number": 5.44, "oxygen_bond_angstrom": 2.212, "share_of_its_oxygens_on_Si": 0.53, "share_of_its_oxygens_on_Hf": 0.56}}, "Si_O_Si_bridges": 39, "oxygens_on_one_Si": 17, "O_O_bonds": 0}, "structure_from_the_learned_potentials": {"cell_angstrom": [10.5, 10.5, 29.0], "elements": "O Si O Si O O O O O O Si O Si O O O O Si O Si O O O Si O O Si O O O O Si Si Si O O Si O Si O O O O O O O Si Si Si O Si O Si Si O Si O O O O Si O Si Si O O O O O O Si O O Hf O O Hf Hf Hf Hf O Hf O O Hf O Hf Hf Hf Hf O Hf O O O Hf O O Hf Hf O O O O O O O O O O O Hf Hf O O O O O Hf O Hf Hf O Hf Hf O O O Hf O O O O O O O Hf O O O O O O O O O O Yb O Yb O Yb O O Yb O O O Yb Yb Yb Yb O O", "tags": "01110011101001001010010001100110000011100011000111010000011110111111101121121222211212222111122112211222212212121121222121121112222112111112121111111111111111111111", "positions_angstrom": [[3.092, 1.121, 7.615], [6.899, 8.825, 11.147], [5.313, 5.764, 9.871], [4.992, 0.604, 12.145], [2.183, 6.984, 5.824], [3.866, 6.94, 7.865], [1.749, 2.374, 9.43], [8.279, 9.239, 11.866], [0.947, 0.18, 11.943], [9.058, 6.115, 8.533], [2.238, 10.127, 11.152], [5.565, 9.463, 7.457], [1.804, 0.98, 8.581], [10.422, 6.79, 10.715], [3.583, 2.873, 5.801], [0.832, 9.074, 6.463], [5.663, 9.806, 11.408], [8.568, 6.41, 7.023], [1.959, 10.245, 9.56], [7.041, 9.083, 8.019], [3.903, 4.361, 8.098], [5.144, 0.382, 13.717], [1.005, 6.893, 8.136], [4.42, 4.039, 6.584], [9.868, 6.897, 6.134], [4.292, 6.588, 12.188], [6.79, 3.153, 11.829], [9.535, 0.22, 5.455], [8.294, 2.97, 8.084], [10.469, 8.434, 19.986], [3.402, 0.664, 11.715], [8.001, 0.454, 5.987], [0.483, 0.132, 6.189], [3.167, 1.306, 6.01], [6.786, 10.088, 5.249], [8.024, 4.979, 6.4], [2.847, 7.074, 11.608], [1.092, 7.719, 15.494], [3.924, 6.805, 16.664], [7.524, 7.674, 7.265], [7.779, 2.079, 5.809], [0.487, 0.898, 7.636], [7.137, 8.834, 9.566], [5.644, 2.005, 11.541], [7.997, 10.326, 7.516], [5.934, 3.531, 6.791], [3.774, 6.914, 6.22], [8.88, 3.279, 9.549], [0.708, 2.961, 10.5], [6.937, 5.231, 16.034], [7.532, 3.424, 6.733], [6.757, 7.218, 11.573], [3.947, 5.738, 8.971], [5.308, 9.598, 5.86], [4.627, 8.132, 5.509], [0.841, 7.464, 6.612], [4.285, 0.281, 5.443], [7.646, 3.628, 10.493], [9.517, 5.077, 15.938], [2.385, 1.295, 16.323], [1.408, 8.426, 14.063], [4.343, 5.45, 5.756], [10.494, 6.173, 9.271], [5.625, 6.003, 11.468], [10.362, 4.321, 9.626], [8.22, 7.549, 16.36], [1.224, 3.16, 11.956], [2.771, 6.101, 10.189], [7.744, 2.448, 12.924], [1.712, 0.873, 5.378], [8.222, 6.087, 15.558], [6.106, 4.617, 12.166], [3.763, 3.055, 21.744], [9.351, 6.617, 19.63], [0.163, 9.919, 17.778], [8.964, 8.302, 23.698], [9.27, 2.815, 19.543], [10.26, 3.05, 23.326], [2.349, 8.303, 22.226], [5.012, 3.051, 23.328], [6.484, 10.051, 21.936], [4.167, 10.063, 19.619], [2.849, 8.63, 11.181], [9.013, 6.55, 21.741], [9.232, 10.064, 19.589], [8.963, 1.304, 23.698], [10.26, 6.55, 23.326], [10.262, 10.05, 23.327], [7.597, 1.301, 22.223], [9.84, 2.99, 15.853], [2.765, 9.956, 18.122], [3.21, 3.246, 16.16], [7.911, 1.158, 20.026], [9.012, 10.05, 21.741], [3.714, 8.304, 23.702], [6.402, 4.736, 17.92], [8.435, 6.394, 13.981], [3.714, 4.807, 23.702], [2.348, 4.804, 22.227], [3.971, 6.493, 19.679], [4.833, 3.475, 17.538], [0.904, 4.801, 23.749], [3.714, 1.304, 23.701], [8.964, 4.802, 23.699], [1.235, 6.553, 21.938], [8.212, 10.39, 14.583], [9.014, 3.051, 21.74], [6.157, 8.3, 23.746], [2.342, 9.743, 14.165], [6.486, 3.05, 21.938], [2.686, 1.267, 20.039], [5.012, 10.05, 23.328], [1.36, 8.396, 18.545], [7.951, 8.393, 20.032], [6.156, 1.3, 23.749], [10.42, 1.703, 14.352], [1.235, 3.051, 21.939], [1.235, 10.053, 21.938], [7.598, 4.801, 22.223], [8.02, 2.223, 16.216], [2.347, 1.302, 22.227], [1.513, 1.24, 18.275], [5.157, 6.52, 17.721], [7.597, 8.301, 22.223], [3.886, 3.192, 19.556], [10.3, 2.479, 17.706], [0.016, 1.171, 19.801], [3.763, 10.052, 21.743], [5.011, 6.55, 23.327], [6.484, 6.55, 21.936], [3.764, 6.554, 21.742], [7.636, 6.155, 18.754], [3.576, 2.644, 14.344], [0.906, 8.301, 23.75], [5.233, 4.837, 19.721], [5.156, 1.491, 19.458], [6.591, 1.228, 17.986], [2.699, 4.886, 20.145], [9.749, 4.696, 19.84], [0.906, 1.3, 23.751], [2.615, 8.26, 20.131], [6.156, 4.8, 23.748], [0.129, 6.813, 18.054], [2.412, 3.059, 18.189], [3.336, 5.465, 15.963], [5.502, 9.933, 18.104], [5.121, 8.176, 19.854], [9.264, 9.346, 16.084], [8.044, 10.098, 17.814], [1.926, 1.712, 13.493], [1.285, 3.802, 15.709], [1.084, 5.813, 16.423], [9.767, 2.132, 10.304], [5.503, 1.144, 16.296], [6.679, 8.166, 18.304], [1.802, 7.189, 12.916], [10.346, 8.875, 13.641], [7.511, 3.184, 18.581], [6.812, 1.458, 14.684], [9.438, 0.386, 12.922], [9.305, 7.41, 12.452], [3.886, 10.27, 15.771], [2.745, 6.938, 17.873], [4.191, 8.154, 15.888]]}, "structure_after_r2SCAN": {"cell_angstrom": [10.5, 10.5, 29.0], "elements": "O Si O Si O O O O O O Si O Si O O O O Si O Si O O O Si O O Si O O O O Si Si Si O O Si O Si O O O O O O O Si Si Si O Si O Si Si O Si O O O O Si O Si Si O O O O O O Si O O Hf O O Hf Hf Hf Hf O Hf O O Hf O Hf Hf Hf Hf O Hf O O O Hf O O Hf Hf O O O O O O O O O O O Hf Hf O O O O O Hf O Hf Hf O Hf Hf O O O Hf O O O O O O O Hf O O O O O O O O O O Yb O Yb O Yb O O Yb O O O Yb Yb Yb Yb O O", "tags": "01110011101001001010010001100110000011100011000111010000011110111111101121121222211212222111122112211222212212121121222121121112222112111112121111111111111111111111", "positions_angstrom": [[3.092, 1.121, 7.615], [7.036, 8.785, 11.13], [5.318, 5.774, 9.856], [5.107, 0.579, 12.074], [2.183, 6.984, 5.824], [3.866, 6.94, 7.865], [1.745, 2.365, 9.429], [8.482, 9.175, 11.738], [1.043, 0.112, 11.868], [9.058, 6.115, 8.533], [2.347, 10.09, 11.089], [5.565, 9.463, 7.457], [1.804, 0.98, 8.581], [10.566, 6.759, 10.653], [3.583, 2.873, 5.801], [0.832, 9.074, 6.463], [5.848, 9.846, 11.317], [8.568, 6.41, 7.023], [2.007, 10.212, 9.502], [7.041, 9.083, 8.019], [3.903, 4.361, 8.098], [5.266, 0.27, 13.631], [1.005, 6.893, 8.136], [4.42, 4.039, 6.584], [9.868, 6.897, 6.134], [4.266, 6.524, 12.171], [6.879, 3.223, 11.774], [9.535, 0.22, 5.455], [8.294, 2.97, 8.084], [10.789, 8.338, 19.474], [3.533, 0.626, 11.595], [8.001, 0.454, 5.987], [0.483, 0.132, 6.189], [3.167, 1.306, 6.01], [6.786, 10.088, 5.249], [8.024, 4.979, 6.4], [2.862, 7.04, 11.54], [1.515, 7.662, 15.441], [4.246, 6.659, 16.244], [7.524, 7.674, 7.265], [7.779, 2.079, 5.809], [0.487, 0.898, 7.636], [7.214, 8.77, 9.534], [5.8, 1.997, 11.558], [7.997, 10.326, 7.516], [5.934, 3.531, 6.791], [3.774, 6.914, 6.22], [8.912, 3.303, 9.526], [0.73, 2.937, 10.53], [7.269, 5.13, 15.69], [7.532, 3.424, 6.733], [6.722, 7.238, 11.568], [3.947, 5.738, 8.971], [5.308, 9.598, 5.86], [4.627, 8.132, 5.509], [0.841, 7.464, 6.612], [4.285, 0.281, 5.443], [7.669, 3.713, 10.416], [9.834, 5.016, 15.603], [2.66, 1.217, 15.834], [1.611, 8.443, 14.031], [4.343, 5.45, 5.756], [10.517, 6.126, 9.234], [5.636, 6.016, 11.461], [10.391, 4.308, 9.594], [8.528, 7.526, 15.95], [1.207, 3.071, 11.996], [2.766, 6.053, 10.147], [7.957, 2.566, 12.79], [1.712, 0.873, 5.378], [8.534, 6.023, 15.225], [6.139, 4.632, 12.145], [4.084, 2.946, 21.279], [9.667, 6.522, 19.21], [0.416, 9.847, 17.326], [9.284, 8.192, 23.234], [9.568, 2.719, 19.145], [10.581, 2.941, 22.862], [2.67, 8.194, 21.761], [5.333, 2.942, 22.864], [6.804, 9.942, 21.472], [4.415, 9.928, 19.166], [2.942, 8.585, 11.089], [9.333, 6.441, 21.276], [9.555, 9.954, 19.166], [9.284, 1.194, 23.234], [10.581, 6.441, 22.862], [10.582, 9.941, 22.863], [7.918, 1.192, 21.758], [10.056, 2.925, 15.534], [3.03, 9.864, 17.632], [3.61, 3.136, 15.794], [8.218, 1.051, 19.591], [9.333, 9.94, 21.277], [4.035, 8.194, 23.237], [6.726, 4.671, 17.596], [8.71, 6.251, 13.635], [4.034, 4.698, 23.238], [2.668, 4.695, 21.762], [4.288, 6.403, 19.246], [5.096, 3.532, 17.214], [1.225, 4.692, 23.284], [4.034, 1.195, 23.236], [9.284, 4.693, 23.235], [1.556, 6.444, 21.473], [8.222, 10.44, 14.206], [9.334, 2.942, 21.276], [6.478, 8.191, 23.282], [2.589, 9.706, 13.982], [6.806, 2.941, 21.473], [2.967, 1.122, 19.58], [5.332, 9.941, 22.863], [1.639, 8.263, 18.0], [8.273, 8.295, 19.6], [6.477, 1.191, 23.285], [10.542, 1.48, 14.233], [1.555, 2.942, 21.475], [1.556, 9.944, 21.474], [7.919, 4.692, 21.758], [8.256, 2.063, 15.956], [2.668, 1.193, 21.762], [1.785, 1.139, 17.852], [5.49, 6.419, 17.3], [7.918, 8.192, 21.759], [4.201, 3.118, 19.132], [10.603, 2.437, 17.334], [0.318, 1.068, 19.366], [4.084, 9.943, 21.278], [5.332, 6.441, 22.862], [6.804, 6.441, 21.472], [4.084, 6.445, 21.278], [7.958, 6.096, 18.319], [3.959, 2.632, 13.964], [1.226, 8.192, 23.286], [5.568, 4.775, 19.366], [5.434, 1.363, 19.071], [6.892, 1.142, 17.673], [3.018, 4.778, 19.678], [9.997, 4.597, 19.43], [1.226, 1.191, 23.286], [2.91, 8.187, 19.631], [6.477, 4.691, 23.284], [0.504, 6.583, 17.706], [2.726, 2.918, 17.756], [3.643, 5.309, 15.549], [5.701, 9.824, 17.566], [5.43, 8.097, 19.406], [9.404, 9.468, 15.672], [8.255, 10.005, 17.472], [2.14, 1.593, 13.582], [1.564, 3.578, 15.266], [1.434, 5.6, 16.086], [9.765, 2.133, 10.301], [5.607, 1.307, 16.086], [6.982, 8.092, 17.874], [1.757, 7.21, 12.801], [10.531, 8.921, 13.755], [7.788, 3.098, 18.251], [6.873, 1.548, 14.442], [9.51, 0.537, 12.657], [9.691, 7.49, 12.4], [4.235, 10.125, 15.614], [3.093, 6.792, 17.469], [4.493, 7.995, 15.444]]}, "run_times": ["melt and quench of 2 cells with the learned potential PET-MAD, 64 runs (164 atoms): 2,050 to 5,884 s each on 4 vCPUs (AMD EPYC, Intel Xeon).", "r²SCAN relaxation in VASP, 128 runs (164 atoms): 921 to 14,231 s each on 16 vCPUs (AMD EPYC, Intel Xeon).", "HSE06 single point in VASP, 4 runs (164 atoms): 1,206 to 1,840 s each on 16 vCPUs (AMD EPYC)."]}